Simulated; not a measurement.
{"formula": "Mg2Si", "space_group": "Fm-3m", "property": "the elastic constants, and the bulk, shear and Young's moduli", "method": {"name": "small strains, starting from the crystal as relaxed in optB86b-vdW", "program": "VASP 6.6.1", "run_in": "optB86b-vdW", "as_run": ["VASP strained the relaxed crystal, in optB86b-vdW."], "in_general": "The cell is strained slightly along each independent direction, its atoms are relaxed, and the elastic constants are read from the stresses, in the ground state's own method and magnetic order. The moduli are Hill's means for a dense polycrystal at 0 K. They say how a perfect crystal gives at first, and nothing of when it yields or breaks. Our DFT code, VASP or ABINIT gives the forces and stresses, and our own scripts fit the constants to them. Outside our DFT code they also relax the atoms, and they correct VASP's stress for its cutoff."}, "notes": ["VASP strained the relaxed crystal, in optB86b-vdW."], "structure": {"cell": {"a": 6.341}, "sites": [["Mg", "8c", 0.25, 0.25, 0.25], ["Si", "4a", 0, 0, 0]], "relaxed_in": "optB86b-vdW", "starting_structure": "a measured one from the Crystallography Open Database"}, "values": {"bulk_modulus_in_GPa": 55, "shear_modulus_in_GPa": 46, "Young's_modulus_in_GPa": 109}, "notes_on_the_results": {"notes": ["Elastic constants in GPa (atoms relaxed under strains of about 1%): C₁₁ = 117, C₁₂ = 23.3, C₄₄ = 46.1.", "A polycrystal, by Hill's mean: bulk modulus 54.6 GPa, shear modulus 46.5 GPa, Young's modulus 109 GPa, Poisson's ratio 0.17."]}, "run_times": {"this_calculation": ["The learned potential PET-OMat, finite-difference Hessian to precondition DFT's relaxation, 2 runs (3 atoms): 8 to 9 s each on 4 vCPUs (AMD EPYC).", "VASP, optB86b-vdW relaxation in a fixed cell for the elastic constants, 2 runs (3 atoms, 17×17×17 k-mesh, 2 steps): 1.7 to 3.3 min each on 16 vCPUs (AMD EPYC).", "Together these used 81 vCPU-minutes."]}}